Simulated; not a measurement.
{"formula": "CaCu2F8", "space_group": "I422", "property": "Raman spectrum", "method": {"name": "harmonic modes at Γ, from force constants, Born charges and Raman tensors by perturbation theory in r²SCAN, with Placzek's formula for a powder's areas at 532 nm and 300 K, off resonance", "program": "The DFT code, with our own scripts for the modes, their symmetries and their areas", "known_error": "In our tests on 40 insulators, half of 110 measured Raman lines were met within 1.4%, and nine in ten within 7%; the line of largest area was the one that is measured strongest in 8 of 10 crystals (whose spectra we took from memory), and no efficiency was set against a measured one."}, "notes": ["Strongest means of largest area. Widths aren't calculated, and a narrow line may stand taller.", "Only a few kinds of bond are examined in naming a mode's motion, so it may also stretch others.", "Stability away from Γ wasn't calculated.", "The remaining notes are on the crystal's structure and ground state.", "In our tests on oxides and fluorides of Cu or Ag that is beyond divalent, the gap in r²SCAN was typically 45 to 65% narrower than HSE06's, which may itself be too wide."], "caution": "Some of these results are doubtful; see the notes after them.", "structure": {"cell": {"a": 5.328, "c": 10.213}, "sites": [["Ca", "2a", 0, 0, 0], ["Cu", "4d", 0, 0.5, 0.25], ["F", "16k", 0.1607, 0.327, 0.8698]], "relaxed_in": "r²SCAN", "starting_structure": "a calculated one from the Alexandria database"}, "values": {"lines_allowed_by_symmetry": 18, "strongest_line_cm-1": 580, "strongest_line_percent_of_area": 48, "strongest_line_efficiency_1e-9_per_cm_per_sr": 450, "total_efficiency_1e-9_per_cm_per_sr": 930, "lines": [{"frequency_cm-1": 45, "symmetry": "B1", "area_percent_of_strongest": null, "kinetic_energy_and_motion": "F 62%, Cu 38%; shifts CuF₄ groups"}, {"frequency_cm-1": 49, "symmetry": "E", "area_percent_of_strongest": null, "kinetic_energy_and_motion": "F 98%; turns CuF₄ groups"}, {"frequency_cm-1": 131, "symmetry": "E", "area_percent_of_strongest": 1, "kinetic_energy_and_motion": "Cu 60%, F 38%; shifts CuF₄ groups"}, {"frequency_cm-1": 160, "symmetry": "B1", "area_percent_of_strongest": 12, "kinetic_energy_and_motion": "F 93%; turns CuF₄ groups"}, {"frequency_cm-1": 187, "symmetry": "E", "area_percent_of_strongest": 7, "kinetic_energy_and_motion": "F 92%; turns CuF₄ groups"}, {"frequency_cm-1": 201, "symmetry": "B2", "area_percent_of_strongest": "<1", "kinetic_energy_and_motion": "F 100%; bends CuF₄ groups"}, {"frequency_cm-1": 210, "symmetry": "E", "area_percent_of_strongest": 6, "kinetic_energy_and_motion": "Ca 69%, Cu 21%"}, {"frequency_cm-1": 273, "symmetry": "A1", "area_percent_of_strongest": 1, "kinetic_energy_and_motion": "F 100%; bends CuF₄ groups"}, {"frequency_cm-1": 298, "symmetry": "E", "area_percent_of_strongest": "<1", "kinetic_energy_and_motion": "F 70%, Cu 22%; bends CuF₄ groups"}, {"frequency_cm-1": 310, "symmetry": "A1", "area_percent_of_strongest": 13, "kinetic_energy_and_motion": "F 100%; bends CuF₄ groups"}, {"frequency_cm-1": 311, "symmetry": "B2", "area_percent_of_strongest": 11, "kinetic_energy_and_motion": "F 100%; bends CuF₄ groups"}, {"frequency_cm-1": 314, "symmetry": "B1", "area_percent_of_strongest": "<1", "kinetic_energy_and_motion": "F 83%, Cu 17%; bends CuF₄ groups"}, {"frequency_cm-1": 325, "symmetry": "E", "area_percent_of_strongest": "<1", "kinetic_energy_and_motion": "F 83%; bends CuF₄ groups"}, {"frequency_cm-1": 524, "symmetry": "E", "area_percent_of_strongest": 24, "kinetic_energy_and_motion": "F 100%; stretches Cu–F antisymmetrically"}, {"frequency_cm-1": 580, "symmetry": "A1", "area_percent_of_strongest": 100, "kinetic_energy_and_motion": "F 100%; stretches Cu–F symmetrically"}, {"frequency_cm-1": 585, "symmetry": "B2", "area_percent_of_strongest": 31, "kinetic_energy_and_motion": "F 100%; stretches Cu–F symmetrically"}, {"frequency_cm-1": 653, "symmetry": "B1", "area_percent_of_strongest": "<1", "kinetic_energy_and_motion": "F 62%, Cu 38%; stretches Cu–F antisymmetrically"}, {"frequency_cm-1": 660, "symmetry": "E", "area_percent_of_strongest": "<1", "kinetic_energy_and_motion": "F 60%, Cu 40%; stretches Cu–F antisymmetrically"}], "optical_modes_by_where_symmetry_allows_them": {"Raman": "3A1 + 4B1 + 3B2", "infrared": "4A2", "Raman and infrared": "8E"}, "mean_electronic_permittivity": 2.64}, "ground_state": {"method": "r²SCAN", "program": "dft", "energy_above_hull_meV_per_atom": 75, "magnetic_order": "none"}, "notes_on_the_results": {"notes": ["Its lines under 50 cm⁻¹ aren't counted among the strongest, in the shares or in the efficiencies. They lie close to the laser's own line, and their areas go nearly as the inverse square of an unsure frequency. As calculated, and in percent of the strongest line above 50 cm⁻¹, those areas are 4 at 45 and 3 at 49 cm⁻¹.", "In the vibration at 580 cm⁻¹, with the largest move of an atom taken as 0.1 Å, the first-order changes of length include +0.10 Å for Cu–F (1.75 Å long) and −0.07 Å for Ca–F (2.35 Å long).", "With a least direct gap of only 1.90 eV in r²SCAN, the Raman strengths are rough, and in our test a gap of 1.2 eV gave ZnO the wrong strongest line. They grow fast as a gap narrows, so any error in the gap shows in them, and a laser of 2.33 eV that is near the real gap, or above it, gives other strengths, by resonance.", "Polar modes are given at their transverse frequencies, with only the Raman area that is scattered within about 15 cm⁻¹ of those. Their longitudinal and oblique waves scatter at other frequencies, up to 709 cm⁻¹, and are left out of the lines, the total and the shares.", "The remaining notes are on the crystal's structure and ground state.", "The crystal's relaxation began in space group I222 with 11 atoms in the primitive cell, and ended within 0.03 Å of the higher symmetry of space group I422."]}, "run_times": {"this_property": ["r²SCAN DFPT Γ-point phonons, permittivity and Born charges with their ground state (11 atoms, 5×5×5 k-mesh, further k-points of its own for the field's response): 28 s on 16 vCPUs (AMD EPYC).", "r²SCAN DFPT Raman tensors and χ⁽²⁾ with their ground state (11 atoms, 5×5×5 k-mesh, further k-points of its own for the field's response): 40 s on 16 vCPUs (AMD EPYC).", "Together these used 18 vCPU-minutes."]}}